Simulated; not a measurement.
{"formula": "Sr2Ir4ZnSn3", "space_group": "P-4m2", "property": "plasma frequency and Fermi velocity", "method": {"name": "r²SCAN", "program": "The DFT code and BoltzTraP2 26.3.1", "known_error": "In our tests on 28 metals, its plasma frequencies missed the measured ones by 13% in the median and were mostly too high, most of all in the magnets Fe and FeSn, at 1.7 and 2.6 times the measured."}, "notes": ["BoltzTraP2 interpolated the bands from 105 irreducible k-points. The sums over the Fermi surface are at 300 K, without spin–orbit coupling. The plasma frequency is Drude's, unscreened. All electrons are taken to have one mean free path λ, which isn't calculated. Correlations that make electrons heavier are left out."], "structure": {"cell": {"a": 4.43, "c": 10.913}, "sites": [["Sr", "2g", 0, 0.5, 0.2518], ["Ir", "1a", 0, 0, 0], ["Ir", "1b", 0.5, 0.5, 0], ["Ir", "2g", 0, 0.5, 0.6281], ["Zn", "1c", 0.5, 0.5, 0.5], ["Sn", "1d", 0, 0, 0.5], ["Sn", "2g", 0, 0.5, 0.8698]], "relaxed_in": "r²SCAN", "starting_structure": "a calculated one from the Alexandria database"}, "values": {"plasma_frequency_eV": 3.51, "rms_fermi_velocity_1e5_m_per_s": 5.23, "resistivity_times_mean_free_path_1e-16_ohm_m2": 21.2, "lowest_plasma_frequency_eV": 2.95, "highest_plasma_frequency_eV": 3.76, "resistivity_times_mean_free_path_along_best_axis_1e-16_ohm_m2": 18.4, "resistivity_times_mean_free_path_along_worst_axis_1e-16_ohm_m2": 30.2}, "ground_state": {"method": "r²SCAN", "program": "dft", "energy_above_hull_meV_per_atom": 15, "magnetic_order": "none"}, "notes_on_the_results": {"notes": ["The plasma frequency is 3.76 eV in the ab plane and 2.95 along c, with a root mean square of 3.51. On their own k-mesh, these sums have 0.37 states per eV and atom at the Fermi level.", "The resistivity times λ is 18.4 × 10⁻¹⁶ Ω m² in the ab plane and 30.2 along c, with a harmonic mean of 21.2."]}, "run_times": {"this_property": ["r²SCAN single point with band energies (10 atoms, 200 k-points, bands at 50 k-points): 36 s on 4 vCPUs (AMD EPYC).", "r²SCAN single point with band energies, 2 runs (10 atoms, 200 k-points): 18 s (bands at 105 k-points) and 36 s (bands at 320 k-points) on 16 vCPUs.", "BoltzTraP2, band interpolation and Boltzmann transport, 2 runs (10 atoms, 9 bands): 3 s (50 irreducible k-points) and 3 s (105 irreducible k-points) on 4 vCPUs (Intel Xeon).", "Together these used 17 vCPU-minutes."]}}